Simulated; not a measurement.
{"formula": "NaLi2NpCl6", "space_group": "R3", "property": "magnetic ground state among collinear orders", "method": {"name": "r²SCAN", "program": "dft", "known_error": "On compounds of Ce, Yb and the actinides in our tests, it told rightly whether a magnet has a net moment or is an antiferromagnet in 29 of 41, and gave moments to 30 of 43 that have no magnetic order."}, "notes": ["The moments are spins alone, and a site's is that within a sphere whose radius is about 0.4 of its atom's shortest bond.", "The values with spin–orbit coupling rest on a further run, with no atom moved and the spins started along c. All the others leave it out. A small change in an actinide's spin doesn't show that the coupling matters little.", "A partly filled 5f shell has several states in r²SCAN, and a calculation can end in one that is up to 0.1 eV per atom above the lowest, with another gap and another ranking of the magnetic orders.", "The moments on neptunium are the spins alone, without the orbital moment, which opposes the spin and is usually as large or larger. The real moments on neptunium, and their order, may be quite different, or they may vanish.", "r²SCAN puts the filled 5f levels of neptunium too high and the empty ones too low, so the real gap may be much wider than r²SCAN's, as it was by 1.5 to 2 eV in our tests of three dioxides."], "caution": "Some of these results are doubtful; see the notes after them.", "values": {"magnetic_order": "ferromagnetic", "kind_of_order_is_decided_in_this_method": false, "net_moment_μB_per_formula_unit": 4.0, "magnetisation_T": 0.2, "site_moments_μB": {"Np": 3.69}, "with_spin_orbit": {"sizes_of_spin_moments_μB": {"Np": 3.56}, "net_spin_moment_μB_per_formula_unit": 3.88}, "without_it_on_the_same_k_points": {"sizes_of_spin_moments_μB": {"Np": 3.69}, "net_spin_moment_μB_per_formula_unit": 4.0}, "list_of_orders": [{"order": "spins opposed in none of the Np–Np pairs at 6.71 Å and all at 7.23 Å", "energy_meV_per_magnetic_atom": -0.5}, {"order": "parallel spins", "energy_meV_per_magnetic_atom": 0}, {"order": "spins opposed in 2/3 of the Np–Np pairs at 6.71 Å and 1/3 at 7.23 Å", "energy_meV_per_magnetic_atom": 0.0}, {"order": "spins opposed in 2/3 of the Np–Np pairs at 6.71 Å and 2/3 at 7.23 Å", "energy_meV_per_magnetic_atom": 0.4}]}, "structure": {"cell": {"a": 6.714, "c": 18.311}, "sites": [["Na", "3a", 0, 0, 0], ["Li", "3a", 0, 0, 0.206], ["Li", "3a", 0, 0, 0.7034], ["Np", "3a", 0, 0, 0.504], ["Cl", "9b", 0.0385, 0.3415, 0.7725], ["Cl", "9b", 0.049, 0.7047, 0.2728]], "relaxed_in": "r²SCAN", "starting_structure": "a calculated one from the Alexandria database"}, "ground_state": {"method": "r²SCAN", "program": "dft", "energy_above_hull_meV_per_atom": 44}, "notes_on_the_results": {"notes": ["By their coarse meshes of k-points, the list's energies can be several meV off.", "The lowest orders that were compared lie within 1 meV per magnetic atom of each other, so in this method the crystal would order only below about 10 K, if at all, unless other pairs of spins couple more strongly.", "The magnetic order is undecided, since the lowest states are too close to rank with confidence. One of them has opposed spins and no net moment, and the values are for another.", "This is the lowest state found from four collinear starts. The list's distances and energies, per Np, are from rougher runs with fewer k-points, on the structure relaxed from parallel spins. With the full k-points, and relaxed only where that promised a gain, the best other state lies 0.1 meV per Np higher."]}}